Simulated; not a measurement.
{"formula": "Ba2CuIrO6", "space_group": "I4/m", "property": "lattice thermal conductivity", "of": {"temperature_K": 300}, "method": {"name": "the phonons' Boltzmann equation with three-phonon, four-phonon and isotope scattering but none by spins, and wave-like tunnelling between branches, on forces from r²SCAN", "program": "The DFT code, phono3py 4.13 and FourPhonon 1.3, with our own scripts for the force constants", "known_error": "In our test of r²SCAN near 300 K on 44 crystals that are bonded in three dimensions, it lay typically 13% above single crystals' measured values and 50% above polycrystals', and one in ten was off by a factor of 2. None of those was a metal or a magnet, or held hydrogen."}, "notes": ["The crystal is taken as perfectly ordered, and any mixing of its elements on one kind of site, as in a solid solution, would usually lower the conductivity, and greatly if their masses differ widely.", "The conductivity is a mean over directions, for the perfect lattice as it is at 0 K, whether or not that survives to this temperature.", "The force constants were fitted to the forces in 64 randomly displaced supercells, with Born charges found by perturbation theory with PBEsol+U, on the crystal as relaxed in that, with a U of 7 eV on Cu and 2.5 eV on Ir.", "The strongest bonds set the cubic forces' share, which says little of a loosely held atom.", "The carriers' medians are weighted by the heat that each mode carries, and that of the free path needn't be the product of the other two. These medians follow whichever modes still carry the heat, so more scattering can raise them.", "Branches are counted from the lowest at each wavevector.", "The phonons' mesh has 810 wavevectors, and a listed mode's share of the heat is that of all its equivalent wavevectors together. The modes nearest Γ also stand for the longer waves that the mesh misses, so their shares, and those of the lowest frequencies, depend on the mesh. The four-phonon rates are sampled at random, so the lifetime and share of a mode that is scattered mostly that way can be far off.", "Tunnelling between branches is in the conductivity, and is left out of the shares of the heat and of the medians.", "An element's sites are numbered in the order in which the structure lists them.", "The heat capacity and the diffusivity too are the vibrations' alone.", "Wavevectors q are in the reciprocal axes of the conventional cell.", "The values leave out spin–orbit coupling.", "The remaining notes are on the crystal's structure and ground state.", "The magnetic orders were compared without spin–orbit coupling, which is strong on Ir, and can change which is lowest.", "r²SCAN can choose the wrong magnetic order, or give one to a crystal that really has none."], "caution": "The crystal's structure or ground state is in some doubt; see the notes after the results.", "structure": {"cell": {"a": 5.53, "c": 8.709}, "sites": [["Ba", "4d", 0, 0.5, 0.25], ["Cu", "2a", 0, 0, 0], ["Ir", "2b", 0, 0, 0.5], ["O", "4e", 0, 0, 0.2785], ["O", "8h", 0.2308, 0.2727, 0]], "relaxed_in": "r²SCAN", "starting_structure": "a calculated one, made by putting other elements into a structure from the Materials Project or the Crystallography Open Database and relaxing it with the learned potential PET-OMat"}, "values": {"conductivity_W_per_m_K": 3.4, "conductivity_by_axis_W_per_m_K": {"a": 3.9, "b": 3.9, "c": 2.4}, "isotopically_pure_conductivity_W_per_m_K": 3.4, "conductivity_in_100_nm_grains_W_per_m_K": 2.6, "conductivity_by_axis_within_one_100_nm_grain_W_per_m_K": {"a": 3.0, "b": 3.0, "c": 1.9}, "frequency_below_which_heat_is_carried_in_100_nm_grains_cm-1": {"50%": 69, "90%": 197}, "percent_of_heat_by_the_lowest_three_branches_in_100_nm_grains": 66, "lattice_thermal_diffusivity_mm2_per_s": 1.3, "isochoric_heat_capacity_MJ_per_m3_K": 2.6, "heat_carriers": {"median_free_path_nm": 23, "median_speed_km_per_s": 2.5, "median_lifetime_ps": 7.5, "percent_of_heat_capacity_that_carries_half_the_heat": 0.87}, "frequency_below_which_heat_is_carried_cm-1": {"50%": 57, "90%": 158}, "percent_of_heat_by_frequency_cm-1": {"0 to 50": 39, "50 to 100": 37, "100 to 150": 12, "150 to 200": 4, "200 to 250": 2, "250 to 300": 1, "over 300": 4}, "percent_of_heat_by_branch": {"1": 18, "2": 26, "3": 29, "4": 2, "5": 2, "6": 3, "7 to 30": 19}, "modes_that_carry_the_most_heat": [{"branch": 3, "at": "q = (1/9, 0, 0)", "equivalent_wavevectors": 4, "frequency_cm-1": 39, "speed_km_per_s": 5.7, "lifetime_ps": 28, "percent_of_heat": 7.6}, {"branch": 3, "at": "q = (1/9, 0, 1/5)", "equivalent_wavevectors": 8, "frequency_cm-1": 50, "speed_km_per_s": 5.0, "lifetime_ps": 14, "percent_of_heat": 5.4}, {"branch": 3, "at": "q = (1/9, 1/9, 1/5)", "equivalent_wavevectors": 8, "frequency_cm-1": 60, "speed_km_per_s": 4.6, "lifetime_ps": 8.9, "percent_of_heat": 2.7}, {"branch": 2, "at": "q = (1/9, 0, 0)", "equivalent_wavevectors": 4, "frequency_cm-1": 18, "speed_km_per_s": 2.7, "lifetime_ps": 44, "percent_of_heat": 2.7}, {"branch": 2, "at": "q = (1/9, 1/9, 1/5)", "equivalent_wavevectors": 8, "frequency_cm-1": 38, "speed_km_per_s": 3.0, "lifetime_ps": 20, "percent_of_heat": 2.5}, {"branch": 2, "at": "q = (1/9, 1/9, 0)", "equivalent_wavevectors": 4, "frequency_cm-1": 33, "speed_km_per_s": 3.3, "lifetime_ps": 31, "percent_of_heat": 2.5}, {"branch": 2, "at": "q = (1/9, 0, 1/5)", "equivalent_wavevectors": 8, "frequency_cm-1": 27, "speed_km_per_s": 2.7, "lifetime_ps": 20, "percent_of_heat": 2.3}, {"branch": 3, "at": "q = (0, 0, 1/5)", "equivalent_wavevectors": 2, "frequency_cm-1": 29, "speed_km_per_s": 3.8, "lifetime_ps": 28, "percent_of_heat": 2.0}], "heat_capacity_weighted_anharmonic_linewidth_percent_of_frequency": 3.4, "cubic_forces_at_classical_thermal_displacements_percent_of_harmonic": 20, "four_phonon_percent_of_heat_carrying_phonons_scattering": 17, "tunnelling_percent_of_conductivity": 8}, "ground_state": {"method": "r²SCAN", "program": "dft", "energy_above_hull_meV_per_atom": 14, "magnetic_order": "antiferromagnetic"}, "notes_on_the_results": {"notes": ["The forces are those of the antiferromagnetic state that was calculated, at 0 K. Its spins then have less symmetry than the crystal, so the fit averages the force constants over their domains, and misses the harmonic forces by 5.1%. Heat that the spins carry is left out, and so is their scattering of phonons. That scattering would lower the lattice's part, above all where the spins are disordered. In our test at 300 K, MnF₂, MnO and MnTe, and NiO and Fe₂O₃ with a U, came out at 0.7 to 1.4 times their measured conductivities, but Cr₂O₃ at 3.4 times.", "The conductivity would be 20% higher without four-phonon scattering, and unchanged in the relaxation-time approximation.", "Our own correction for the longest sound waves, which phono3py's mesh samples poorly, gives 13% of the conductivity.", "The grains' walls are taken to scatter every phonon. The conductivity in grains includes 0.28 W/(m K) of tunnelling, which was calculated again with the walls' scattering added to the modes' widths. The values by axis within one grain include tunnelling.", "Tunnelling isn't calculated again for the mean values without four-phonon scattering and with one isotope of each element, but is held at 0.28 W/(m K).", "By the fitted force constants, the lowest optical mode at Γ is 98 cm⁻¹, moving the atoms mostly perpendicular to c, with 100% of its kinetic energy on O (100% on O2); and the lowest mode of the waves that double the cell, at q = (1/2, 0, 1/2), is 64 cm⁻¹, with 55% of its kinetic energy on Ba, 30% on Ir and 15% on O (11% on O2). A mode can be low because its atoms are heavy, so these shares needn't show which atom is held most loosely.", "A separate calculation of its harmonic spectrum, by frozen waves, found no imaginary mode at its own wavevectors.", "The remaining notes are on the crystal's structure and ground state.", "In its magnetic order, a distortion shifts atoms by up to 0.03 Å, which is averaged out in the structure that is given.", "Without a U, the gap in r²SCAN of a compound with moments on an open d shell can be several times too narrow."]}, "run_times": {"this_property": ["Drawing of randomly displaced supercells: 2 s on 4 vCPUs (AMD EPYC).", "r²SCAN single point, 68 runs (spin-polarised): from 18 s (60 atoms, 2×2×2 k-mesh) to 95 s (100 atoms, 12 k-points) on 16 vCPUs (AMD EPYC), summing to 54 min.", "PBEsol+U single point, 8 runs (20 atoms, spin-polarised): from 18 s (24 k-points, light settings) to 33 s (32 k-points) on 4 vCPUs (AMD EPYC), summing to 3.5 min.", "PBEsol+U single point, 2 runs (20 atoms, spin-polarised): 46 s (192 k-points) and 47 s (168 k-points) on 16 vCPUs (AMD EPYC).", "PBEsol+U search for the lowest filling of the orbitals, 2 runs (20 atoms, 12 k-points, spin-polarised, light settings): 12 to 40 s each on 4 vCPUs (AMD EPYC).", "PBEsol+U relaxation (20 atoms, 90 k-points, spin-polarised, 7 steps): 50 s on 16 vCPUs (AMD EPYC).", "PBEsol+U single point with band energies, 3 runs (20 atoms, 168 k-points, spin-polarised): from 36 s (bands at 15 k-points) to 98 s (bands at 275 k-points) on 16 vCPUs (AMD EPYC), summing to 2.9 min.", "PBEsol+U DFPT permittivity and Born charges with their ground state (20 atoms, 168 k-points, further k-points of its own for the field's response, spin-polarised): 3.8 min on 16 vCPUs (AMD EPYC).", "phono3py and FourPhonon, phonon Boltzmann transport with three-phonon scattering and randomly sampled four-phonon processes, after a fit of force constants to given forces (10 atoms, 810 three-phonon q-points): 3.0 min on 16 vCPUs (AMD EPYC).", "Together these used 18 vCPU-hours."]}}